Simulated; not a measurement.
{"formula": "Fe4RuRh15", "space_group": "P4/mmm", "property": "magnetic ground state among collinear orders", "method": {"name": "r²SCAN", "program": "dft", "known_error": "On metals of V to Ni other than oxides and halides in our tests, it told rightly whether a magnet has a net moment or is an antiferromagnet in 82 of 96, made strong magnets' net moments 14% too large on average, and gave moments to 13 of 22 that have no magnetic order. Its competing phases and elements may have used any of our builds. Put on one zero, their energies agreed within 0.13 meV per atom in nine of ten, but about one magnetic run in fifty ended in another state."}, "notes": ["The moments are spins alone, and a site's is that within a sphere whose radius is about 0.4 of its atom's shortest bond.", "A label such as Fe1 counts that element's sites, in the structure's order.", "r²SCAN puts the magnetic metals Cr, Fe and Co too low in energy beside many of their compounds, so one that has been made can seem unstable, most of all where that element is among its competing phases.", "Plain r²SCAN's moments in the antiferromagnetic metals that we tested were about right where the measured ones are large, but 1 to 2 μB too high where those are about 2 μB or less. Plain r²SCAN also gives moments, small or large, to many metals that have no magnetic order."], "caution": "Some of these results are doubtful; see the notes after them.", "values": {"magnetic_order": "antiferromagnetic", "kind_of_order_is_decided_in_this_method": true, "net_moment_μB_per_formula_unit": 0.0, "site_moments_μB": {"Fe1": [3.38, -3.38], "Fe2": [3.36, -3.36], "Rh2": [0.43, -0.43], "Rh3": [0.28, -0.28], "Rh4": [0.29, -0.29], "Rh5": [0.14, -0.14], "Rh6": [0.08, -0.08]}, "list_of_orders": [{"order": "the ground state's order (spins opposed in all of the Fe1–Fe2 pairs at 3.74 Å, none of the Fe2–Fe2 pairs at 3.78 Å and all of the Fe1–Fe1 pairs at 7.69 Å)", "energy_meV_per_magnetic_atom": -12.8}, {"order": "spins opposed in none of the Fe1–Fe2 pairs at 3.74 Å, 1/5 of the Fe2–Fe2 pairs at 3.78 Å and all of the Fe1–Fe1 pairs at 7.69 Å", "energy_meV_per_magnetic_atom": -11.1}, {"order": "spins opposed in none of the Fe1–Fe2 pairs at 3.74 Å, 1/5 of the Fe2–Fe2 pairs at 3.78 Å and none of the Fe1–Fe1 pairs at 7.69 Å", "energy_meV_per_magnetic_atom": -8.4}, {"order": "parallel spins", "energy_meV_per_magnetic_atom": 0}]}, "structure": {"cell": {"a": 3.782, "c": 18.892}, "sites": [["Fe", "2g", 0, 0, 0.2029], ["Fe", "2g", 0, 0, 0.4002], ["Ru", "1a", 0, 0, 0], ["Rh", "1c", 0.5, 0.5, 0], ["Rh", "2e", 0, 0.5, 0.5], ["Rh", "2h", 0.5, 0.5, 0.2003], ["Rh", "2h", 0.5, 0.5, 0.4], ["Rh", "4i", 0, 0.5, 0.0998], ["Rh", "4i", 0, 0.5, 0.3003]], "relaxed_in": "r²SCAN", "starting_structure": "a calculated one from the Alexandria database"}, "ground_state": {"method": "r²SCAN", "program": "dft", "energy_above_hull_meV_per_atom": 19}, "notes_on_the_results": {"notes": ["By their coarse meshes of k-points, the list's energies can be several meV off.", "Spins are opposed in all of the Fe1–Fe2 pairs at 3.73 Å and in none of the Fe2–Fe2 pairs at 3.78 Å.", "This is the lowest state found from 28 collinear starts. The list's distances and energies, per Fe, are from rougher runs with fewer k-points, on the structure relaxed from parallel spins. With the two compared states relaxed and with the full k-points, this state lies 12.3 meV per Fe below parallel spins. The list leaves out further states, from −6.9 up."]}}